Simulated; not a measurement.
{"formula": "Na3MnRh2S6", "space_group": "C2/m", "property": "orbital make-up of the electronic states", "method": {"name": "r²SCAN, with Löwdin's projections of the states", "program": "our DFT code", "known_error": "In our tests on 61 crystals, our DFT code and VASP agreed within 0.05 eV on a centre and 1 point on a share nine times in ten, but another choice of orbitals often changes a share by 10 to 60% of itself, and typically moves a centre by 0.1 eV, or by 0.3 for an early metal's d and 0.7 for a metal's p."}, "notes": ["Our DFT code projects the states on free atoms' orbitals, made orthogonal by Löwdin's method, and our own script averages over energy, so counts and shares are approximate.", "A shell's centre is the mean energy of the middle 80% of its filled states, over all its element's atoms, and its marks are the means around their 10% and 90% points. Its count includes its share of the bonds, so a formally empty shell has one too.", "Energies are from the valence-band top, and states are counted down to −12 eV, or −17 for S 3p. A shell may have gaps between its marks, so its centre is a mean and needn't be a level. Weight in a distant band can pull a mark far out, and the centre too.", "The shares of the highest filled and the lowest empty state are means over any states that are degenerate with them. Those within 0.3 eV can differ, since a flatter band nearby can outweigh that state.", "The rest of the states lies in shells that aren't named, such as most elements' outer s, or in no orbital, as between the atoms. Most metals' empty p shells aren't projected on, so their neighbours' counts and shares take in part of that weight.", "The remaining notes are on the crystal's structure and ground state.", "r²SCAN can choose the wrong magnetic order, or give one to a crystal that really has none."], "caution": "The crystal's structure or ground state is in some doubt; see the notes after the results.", "structure": {"cell": {"a": 6.285, "b": 10.718, "c": 6.735, "beta": 108.7}, "sites": [["Na", "2a", 0, 0, 0], ["Na", "4g", 0, 0.3347, 0], ["Mn", "2d", 0, 0.5, 0.5], ["Rh", "4h", 0, 0.1666, 0.5], ["S", "4i", 0.2177, 0, 0.7056], ["S", "8j", 0.236, 0.3326, 0.6916]], "relaxed_in": "r²SCAN", "starting_structure": "a calculated one from the Alexandria database"}, "values": {"filled_shells": {"Mn 3d": {"electrons_per_atom": 5.2, "centre_eV": -3.43, "lower_mark_eV": -5.0, "upper_mark_eV": -1.5}, "Rh 4d": {"electrons_per_atom": 7.8, "centre_eV": -2.75, "lower_mark_eV": -5.2, "upper_mark_eV": -0.9}, "S 3p": {"electrons_per_atom": 4.8, "centre_eV": -3.47, "lower_mark_eV": -5.5, "upper_mark_eV": -1.1}}, "shares_within_0.3_eV_of_the_valence_band_top_percent": {"S 3p": 58, "Mn 3d": 24, "Rh 4d": 12, "the rest": 6}, "shares_within_0.3_eV_of_the_conduction_band_bottom_percent": {"S 3p": 52, "Mn 3d": 30, "Rh 4d": 9, "the rest": 9}, "shares_of_the_highest_filled_state_percent": {"S 3p": 59, "Mn 3d": 23, "Rh 4d": 12, "the rest": 7}, "shares_of_the_lowest_empty_state_percent": {"S 3p": 51, "Mn 3d": 32, "Rh 4d": 9, "the rest": 9}}, "ground_state": {"method": "r²SCAN", "program": "our DFT code", "energy_above_hull_meV_per_atom": 27, "magnetic_order": "antiferromagnetic"}, "notes_on_the_results": {"notes": ["The remaining notes are on the crystal's structure and ground state.", "Calculated moments can open a gap as narrow as this crystal's in one that is really a metal, as r²SCAN's do in TaSe₂, though a real gap may also be wider."]}, "run_times": {"this_property": ["Our DFT code, r²SCAN single point with density of states (24 atoms, 108 k-points, 605-point k-mesh for the density of states, spin-polarised): 3.2 min on 16 vCPUs (Intel Xeon)."]}}